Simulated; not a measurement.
{"material": "amorphous SiO₂/largely crystalline HfO₂ with an oxide layer of 50% Al and 50% Po", "family": "dipole layers between amorphous silica and largely crystalline hafnia", "design": {"dopant": "Al", "codopant": "Po", "share": 50}, "added_cations_1e14_per_cm2": {"Al": 3.63, "Po": 3.63}, "method": "Learned potentials made this structure. NEP89 quenched the two films, and PET-MAD relaxed them, and then, with every mass set to 25 u, melted the middle of the stack at 5000 K, held it at 3200 K for 4.5 ps, cooled it to 1400 K in 9 ps and then to 100 K, and relaxed it. r²SCAN at 500 eV (PAW, Γ point, dipole correction) then relaxed it for up to 12 steps, towards 0.12 eV/Å. Atoms tagged 0 stayed where the potentials put them, and those tagged 2 moved as one body. The undoped stacks' and crystalline oxides' values were calculated beforehand in the DFT code, with the same PAW files. A threshold shift is the vacuum step of a blank, which is the same stack with a layer of HfO₂, less this stack's.", "check_against_measurements": "This method missed its check: for six elements, differences between mean shifts were 0.32 V off, where 0.25 was allowed and predicting no change gives 0.44. That supports a large change's direction, and not its size. The other quantities are unchecked. Measured with Al alone, in other stacks: +40 mV for each 10¹⁴/cm² (Suarez-Segovia et al., IEEE Electron Device Letters), and +0.12 V for 0.56 nm of its oxide (Zheng et al., IEEE Transactions on Electron Devices, 2022). No measured shift was compared for Po.", "limits": "There is no silicon channel, gate metal or fixed charge, and the layer was put at the interface by hand. The potentials have no explicit long-range electrostatics. PET-MAD's energies favour large dipoles more than r²SCAN's do, so it probably exaggerates differences between layers. The slab's free faces can set its gap. The melt's height is fixed by an assumed volume for each oxide, which the added thickness mostly repeats.", "note": "This is one small glass. Its step scatters from glass to glass by 0.6 to 1.2 V, depending on the layer, so only the mean of many is a prediction. A state's shares are as the DFT code divides it among the atoms, and another division would give other shares.", "zero_of_the_shifts": "The blank only adds HfO₂ to HfO₂, which should shift nothing, yet its vacuum step lies 0.26 ± 0.05 V from that of the stack with no layer, for an unknown cause. So the zero of these shifts is unsure by about that much, and those from the blank were mostly more negative than the measured ones.", "threshold_shift_of_all_cells_V": {"mean": -0.625, "standard_error": 0.078, "cells": 123, "mean_from_the_stack_with_no_layer": -0.358}, "r2SCAN": {"vacuum_step_hafnia_less_silica_eV": -1.069, "slab_gap_eV": 2.895, "highest_filled_state_shares": {"O": 0.94, "Si": 0.0, "Hf": 0.06, "Al": 0.0, "Po": 0.0}, "lowest_empty_state_shares": {"O": 0.48, "Si": 0.02, "Hf": 0.02, "Al": 0.0, "Po": 0.48}, "threshold_shift_V": 0.101, "largest_force_left_eV_per_angstrom": 0.084, "dopants": {"Al": {"effective_coordination_number": 3.99, "oxygen_bond_angstrom": 1.793, "share_of_its_oxygens_on_Si": 0.53, "share_of_its_oxygens_on_Hf": 0.53}, "Po": {"effective_coordination_number": 3.94, "oxygen_bond_angstrom": 2.126, "share_of_its_oxygens_on_Si": 0.71, "share_of_its_oxygens_on_Hf": 0.35}}, "Si_O_Si_bridges": 38, "oxygens_on_one_Si": 21, "O_O_bonds": 0}, "structure_from_the_learned_potentials": {"cell_angstrom": [10.5, 10.5, 29.0], "elements": "O O O Si O O Si O O Si Si Si O O Si Si O Si O Si O Si Si Si O O Si O Si O O O Si Si O O Si O O Si O O Si O O O O O O O O O O Si O Si Si O O Si O O O O O O O O Si O O O O Hf Hf O O O O O O O O Hf Hf O O Hf O O O Hf O O O O Hf Hf O O O O Hf O Hf O O O Hf O Hf Hf O O O O O Hf Hf Hf O O O Hf Hf O O Hf O Hf O O O Hf O Hf O O O O Hf O Hf O O Al O Al O Al O Po O O Po Po Po Al O O O O O O O O", "tags": "0110111100111100010000100000110111010111101111010000110011100111100010102121122122212112121111111122221112222122121112211221221112222211211222111111111111111111111111", "positions_angstrom": [[9.99, 1.163, 5.327], [6.59, 1.293, 10.884], [5.456, 6.905, 14.209], [6.334, 0.602, 7.117], [0.067, 8.549, 9.271], [5.556, 2.05, 13.69], [3.195, 0.27, 16.505], [2.621, 9.188, 10.405], [8.33, 4.993, 7.82], [7.31, 4.896, 9.084], [10.358, 1.687, 9.236], [5.477, 7.307, 9.678], [7.984, 9.458, 10.741], [0.108, 2.957, 10.217], [10.016, 8.405, 7.708], [2.273, 7.023, 6.937], [2.165, 5.665, 6.039], [5.588, 3.261, 14.885], [5.89, 4.426, 8.403], [10.462, 2.546, 6.116], [2.137, 4.033, 8.109], [7.879, 7.685, 5.894], [6.888, 6.041, 14.194], [8.198, 4.75, 6.203], [9.816, 9.944, 7.207], [5.176, 10.099, 6.565], [4.969, 8.501, 6.787], [7.59, 0.715, 6.099], [3.959, 4.903, 11.228], [3.703, 5.597, 12.702], [8.616, 7.689, 7.331], [9.89, 6.092, 17.045], [9.91, 4.389, 10.445], [1.009, 9.535, 10.239], [2.608, 6.528, 8.462], [4.619, 6.069, 10.309], [9.007, 10.452, 5.882], [8.374, 9.286, 13.491], [2.458, 4.81, 10.596], [7.56, 0.355, 10.004], [10.453, 0.215, 14.518], [3.49, 7.952, 6.343], [3.984, 6.926, 13.578], [0.137, 7.539, 13.741], [8.892, 1.185, 9.607], [4.656, 3.466, 11.368], [8.546, 9.016, 5.13], [6.509, 4.445, 14.229], [6.987, 0.029, 8.482], [0.841, 7.789, 6.986], [8.214, 6.169, 5.36], [1.482, 3.083, 5.756], [5.274, 8.518, 10.776], [9.016, 9.975, 14.856], [6.249, 7.796, 6.049], [5.566, 3.624, 7.004], [1.851, 5.229, 9.165], [8.274, 4.277, 10.209], [0.94, 0.528, 9.598], [2.477, 4.132, 6.524], [10.492, 2.224, 7.699], [7.79, 6.224, 15.529], [6.908, 6.496, 9.496], [4.26, 0.313, 11.831], [10.388, 7.906, 18.951], [5.664, 2.043, 7.317], [4.088, 3.887, 6.376], [4.992, 8.235, 8.376], [3.967, 9.311, 11.343], [6.736, 4.058, 5.956], [0.239, 5.408, 9.431], [9.41, 3.754, 5.773], [3.515, 0.468, 21.856], [8.615, 0.626, 19.736], [2.103, 5.724, 22.341], [7.879, 0.621, 15.089], [2.756, 7.117, 14.648], [8.723, 2.226, 23.82], [8.725, 9.222, 23.822], [2.229, 5.571, 20.176], [0.988, 0.475, 22.056], [6.239, 3.976, 22.056], [0.666, 9.226, 23.868], [3.746, 3.98, 19.724], [10.019, 0.474, 23.448], [6.334, 9.163, 15.996], [2.653, 3.748, 18.012], [2.104, 9.224, 22.341], [4.974, 7.656, 17.977], [8.724, 5.726, 23.823], [2.318, 0.652, 18.15], [8.818, 4.004, 19.807], [7.193, 0.658, 18.271], [4.482, 0.085, 17.563], [9.959, 5.762, 20.113], [2.293, 7.393, 18.249], [3.904, 7.418, 19.557], [0.63, 2.059, 14.971], [8.767, 7.469, 21.863], [3.474, 9.222, 23.814], [8.767, 0.47, 21.865], [0.665, 2.226, 23.869], [6.152, 9.186, 17.988], [4.978, 2.363, 19.107], [0.846, 6.009, 18.723], [6.24, 0.477, 22.055], [3.514, 3.972, 21.858], [0.986, 3.974, 22.053], [4.767, 7.474, 23.443], [0.392, 9.352, 11.743], [7.355, 9.226, 22.348], [2.102, 2.226, 22.34], [4.981, 9.392, 19.827], [5.913, 2.225, 23.869], [4.756, 5.608, 19.683], [7.527, 2.327, 20.257], [7.912, 3.594, 17.93], [4.766, 0.474, 23.441], [10.019, 3.974, 23.447], [9.414, 4.141, 16.616], [9.995, 2.264, 20.037], [0.988, 7.474, 22.055], [6.24, 7.476, 22.057], [3.834, 0.529, 19.612], [4.767, 3.974, 23.442], [5.914, 5.724, 23.87], [7.829, 9.243, 20.202], [1.279, 9.24, 18.357], [1.305, 4.151, 15.724], [7.354, 2.226, 22.348], [3.472, 2.223, 23.811], [3.474, 5.726, 23.812], [0.667, 5.724, 23.867], [10.019, 7.474, 23.447], [2.372, 9.357, 20.061], [8.596, 7.335, 19.78], [3.516, 7.47, 21.856], [10.346, 0.187, 18.725], [0.026, 4.076, 18.402], [8.764, 3.973, 21.865], [7.354, 5.725, 22.349], [5.913, 9.227, 23.869], [0.882, 2.132, 18.638], [7.523, 5.659, 20.22], [2.391, 2.2, 20.195], [8.671, 7.346, 16.532], [1.999, 9.56, 16.36], [2.86, 3.549, 16.281], [10.262, 2.221, 16.795], [5.232, 1.852, 11.835], [6.074, 2.558, 16.267], [1.64, 8.823, 14.085], [9.678, 3.74, 14.601], [4.152, 3.921, 15.232], [5.985, 10.326, 14.414], [0.762, 4.827, 13.63], [8.999, 8.071, 12.001], [6.5, 2.302, 17.973], [2.468, 1.758, 15.958], [7.67, 6.571, 12.882], [3.644, 8.341, 12.702], [7.759, 7.79, 17.983], [10.05, 4.974, 11.938], [9.338, 8.86, 15.967], [3.993, 10.459, 15.066], [1.316, 2.91, 13.283]]}, "structure_after_r2SCAN": {"cell_angstrom": [10.5, 10.5, 29.0], "elements": "O O O Si O O Si O O Si Si Si O O Si Si O Si O Si O Si Si Si O O Si O Si O O O Si Si O O Si O O Si O O Si O O O O O O O O O O Si O Si Si O O Si O O O O O O O O Si O O O O Hf Hf O O O O O O O O Hf Hf O O Hf O O O Hf O O O O Hf Hf O O O O Hf O Hf O O O Hf O Hf Hf O O O O O Hf Hf Hf O O O Hf Hf O O Hf O Hf O O O Hf O Hf O O O O Hf O Hf O O Al O Al O Al O Po O O Po Po Po Al O O O O O O O O", "tags": "0110111100111100010000100000110111010111101111010000110011100111100010102121122122212112121111111122221112222122121112211221221112222211211222111111111111111111111111", "positions_angstrom": [[9.99, 1.163, 5.327], [6.573, 1.319, 10.857], [5.335, 7.055, 14.081], [6.334, 0.602, 7.117], [0.049, 8.559, 9.27], [5.427, 2.186, 13.497], [2.999, 0.49, 16.172], [2.647, 9.207, 10.218], [8.33, 4.993, 7.82], [7.31, 4.896, 9.084], [10.349, 1.727, 9.242], [5.491, 7.324, 9.663], [7.969, 9.469, 10.662], [0.093, 3.012, 10.213], [10.016, 8.405, 7.708], [2.273, 7.023, 6.937], [2.165, 5.665, 6.039], [5.421, 3.416, 14.663], [5.89, 4.426, 8.403], [10.462, 2.546, 6.116], [2.137, 4.033, 8.109], [7.879, 7.685, 5.894], [6.737, 6.173, 13.959], [8.198, 4.75, 6.203], [9.816, 9.944, 7.207], [5.176, 10.099, 6.565], [4.969, 8.501, 6.787], [7.59, 0.715, 6.099], [3.894, 4.974, 11.146], [3.642, 5.706, 12.594], [8.616, 7.689, 7.331], [9.779, 6.372, 16.661], [9.874, 4.45, 10.352], [1.034, 9.549, 10.178], [2.608, 6.528, 8.462], [4.58, 6.104, 10.221], [9.007, 10.452, 5.882], [8.235, 9.315, 13.34], [2.365, 4.893, 10.582], [7.551, 0.386, 9.982], [10.306, 0.404, 14.15], [3.49, 7.952, 6.343], [3.86, 7.059, 13.455], [-0.035, 7.595, 13.65], [8.882, 1.23, 9.615], [4.586, 3.539, 11.227], [8.546, 9.016, 5.13], [6.384, 4.58, 14.019], [6.987, 0.029, 8.482], [0.841, 7.789, 6.986], [8.214, 6.169, 5.36], [1.482, 3.083, 5.756], [5.286, 8.538, 10.758], [8.876, 10.193, 14.583], [6.249, 7.796, 6.049], [5.566, 3.624, 7.004], [1.803, 5.248, 9.115], [8.242, 4.233, 10.193], [0.921, 0.562, 9.603], [2.477, 4.132, 6.524], [10.492, 2.224, 7.699], [7.731, 6.399, 15.215], [6.92, 6.501, 9.506], [4.205, 0.388, 11.643], [10.143, 8.184, 18.592], [5.664, 2.043, 7.317], [4.088, 3.887, 6.376], [4.992, 8.235, 8.376], [3.949, 9.364, 11.205], [6.736, 4.058, 5.956], [0.185, 5.416, 9.272], [9.41, 3.754, 5.773], [3.218, 0.758, 21.465], [8.386, 0.905, 19.363], [1.805, 6.015, 21.95], [7.752, 0.854, 14.727], [2.586, 7.227, 14.456], [8.426, 2.516, 23.429], [8.428, 9.512, 23.43], [1.991, 5.849, 19.79], [0.69, 0.765, 21.664], [5.941, 4.266, 21.665], [0.368, 9.516, 23.476], [3.512, 4.25, 19.377], [9.722, 0.764, 23.057], [6.22, 9.428, 15.764], [2.452, 3.941, 17.668], [1.806, 9.514, 21.95], [4.763, 7.925, 17.653], [8.427, 6.016, 23.432], [2.078, 0.917, 17.767], [8.591, 4.304, 19.42], [6.979, 0.916, 17.918], [4.254, 0.301, 17.259], [9.721, 6.041, 19.74], [2.054, 7.687, 17.877], [3.646, 7.68, 19.2], [0.434, 2.266, 14.619], [8.469, 7.759, 21.472], [3.176, 9.512, 23.423], [8.47, 0.76, 21.473], [0.367, 2.516, 23.477], [5.96, 9.436, 17.768], [4.726, 2.609, 18.82], [0.618, 6.302, 18.356], [5.942, 0.767, 21.664], [3.216, 4.262, 21.466], [0.688, 4.265, 21.662], [4.469, 7.765, 23.051], [0.491, 9.317, 11.696], [7.058, 9.516, 21.957], [1.804, 2.516, 21.949], [4.712, 9.65, 19.53], [5.615, 2.515, 23.478], [4.513, 5.876, 19.325], [7.241, 2.633, 19.797], [7.724, 3.894, 17.535], [4.469, 0.764, 23.05], [9.722, 4.264, 23.056], [9.244, 4.43, 16.234], [9.731, 2.553, 19.665], [0.691, 7.764, 21.663], [5.942, 7.766, 21.666], [3.566, 0.788, 19.268], [4.469, 4.264, 23.05], [5.616, 6.014, 23.478], [7.52, 9.514, 19.77], [1.011, 9.515, 17.985], [1.165, 4.392, 15.427], [7.056, 2.516, 21.956], [3.174, 2.513, 23.42], [3.176, 6.016, 23.421], [0.369, 6.014, 23.476], [9.721, 7.764, 23.056], [2.08, 9.651, 19.692], [8.358, 7.6, 19.416], [3.218, 7.76, 21.465], [10.107, 0.474, 18.369], [-0.173, 4.354, 18.033], [8.466, 4.263, 21.473], [7.057, 6.016, 21.958], [5.616, 9.517, 23.478], [0.652, 2.413, 18.292], [7.274, 5.937, 19.826], [2.114, 2.47, 19.826], [8.538, 7.606, 16.211], [1.793, 9.788, 16.015], [2.694, 3.725, 15.959], [10.069, 2.483, 16.416], [5.156, 1.934, 11.675], [5.838, 2.731, 16.059], [1.459, 8.925, 13.865], [9.586, 3.993, 14.237], [3.985, 4.11, 14.914], [5.84, 10.51, 14.179], [0.782, 5.028, 13.378], [8.899, 8.069, 11.899], [6.315, 2.585, 17.784], [2.292, 1.961, 15.576], [7.434, 6.689, 12.588], [3.55, 8.46, 12.568], [7.543, 7.994, 17.611], [10.001, 5.24, 11.744], [9.255, 9.147, 15.755], [3.832, 10.628, 14.761], [1.279, 3.114, 13.007]]}, "run_times": ["melt and quench of 2 cells with the learned potential PET-MAD, 64 runs (166 atoms): 2,505 to 5,119 s each on 4 vCPUs (AMD EPYC, Intel Xeon).", "r²SCAN relaxation, 127 runs (166 atoms): 404 to 3,787 s each on 16 vCPUs (AMD EPYC, Intel Xeon).", "HSE06 single point, 4 runs (166 atoms): 652 to 1,815 s each on 16 vCPUs (AMD EPYC, Intel Xeon)."]}